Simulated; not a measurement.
{"film": "amorphous In–Ga–Zn oxide (In:Ga:Zn = 5:1:6)", "defect": "two H in an oxygen vacancy", "method": "Plane-wave PAW DFT in VASP 6.6.1, with the potentials In_d, Ga_d_GW, Zn, O and H, at 450 eV, in a periodic amorphous cell of about 72 metal atoms, made self-consistent at the one k-point (¼, ¼, ¼). Each run begins with a rough one in PBEsol, which in a charged cell gives a BRMIX warning, as it starts from neutral atoms. Every run is a single point at a structure that r²SCAN relaxed in our DFT code, in a cell that a learned potential had quenched. A defect's structure is a minimum from a search about one site. It needn't be the lowest there, nor its charge the stable one. The cell has one defect for about 100 O, and a uniform background cancels any charge. Its O are matched to the perfect film's by the least movement, which also names any vacant site, and a distance from the defect is from the nearest of that site and its H. r²SCAN and LAK are meta-GGAs, and HSE06 is a screened hybrid. A shift is a core electron's binding energy, as XPS sees it, less its element's mean in the perfect cell. An initial-state shift has no hole, and is that of the depth of r²SCAN's 1s level, for the metals too. A shift with the hole comes from the cost in total energy of taking an electron from one atom's O 1s, In 3d, Ga 2p or Zn 2p shell and out of the cell, while the valence electrons relax, without spin, and the atoms and the other core electrons are held. That cost less the 1s level's depth is set against its mean over eight O, or two atoms of that metal, drawn at random from the perfect cell, and the difference is added to the initial-state shift. A defect's cell is aligned with the perfect one on the levels of the half of the atoms that lie furthest from the defect. The atoms described are any hydroxyl's O, the nearest metal to any H on metal and, where electrons are trapped, the nearby metal or pair of metals whose spheres gain most s electrons in r²SCAN. Beside an H, those must also match the metals that hold the electrons in our DFT code. If that leaves no O or no metal, the most changed one is added, which is that within 4 Å whose 1s level the defect moves most, up or down. In, Ga and Zn count as bonded to O within 2.65, 2.35 and 2.5 Å, and to H within 2.45, 2.2 and 2.25, and H to O within 1.3.", "film's_making": "The film is modelled by 7 cubic, periodic and stoichiometric cells of 162 atoms, with no surface and no hydrogen of their own. A learned potential cooled each from a melt, at 10 K/ps from 1,900 to 700 K, at no pressure. 1 more of this film's cells was dropped for beginning to crystallise. r²SCAN relaxed the cells to zero pressure, though a cube keeps a shear stress of about 1 GPa, and aged them: it put a vacancy (neutral, and +2) or a proton at each O, or a hydride beside each metal atom, relaxed, undid that and relaxed again, and kept any form that was over 0.04 eV lower with no O–O or metal–metal bond. A wider search can still find lower ones. A sputtered or ALD film isn't made so, and its structure may differ.", "known_errors": "An initial-state shift can have the wrong sign beside a defect: in our first 450 or so defects, r²SCAN's hole added 0.4 to 1.0 eV at a hydroxyl, and took 0.3 to 1.0 eV from a metal with trapped electrons, 0.2 ± 0.1 from a hydride's metal and 0.1 ± 0.2 from an O beside a vacancy. Beside a charged defect that was alone, with no free carriers, the shifts would be roughly 0.2 eV higher for each positive charge and lower for each negative one, which can be 100% of them, and that isn't added. The few drawn atoms leave the zero of the shifts with a hole unsure by about 0.04 eV, or 8% of a shift of 0.5 eV. In five defects' cells, a cutoff of 600 eV or four k-points moved r²SCAN's shifts by at most 0.01 eV, or 2% of their mean size. Between gases, such shifts were within about 5% of those of PySCF with all electrons, though each metal had only two or three gases. No larger cell was tried, and no second code has repeated a film.", "lab_check": "Against hydroxyls' measured O 1s shifts in eight crystalline hydroxides and oxyhydroxides, r²SCAN's were 14% (0.16 eV) off on average, mostly too small, which passes our bar of 25%. LAK's and HSE06's were 12% off. In amorphous InGaZnO₄, ZnGa₂O₄ and ZnAl₂O₄, seven separations of O 1s from a metal's line, less the same in that metal's own oxide, were 92% (0.23 eV) off in r²SCAN, which misses that bar, though the sources themselves scatter by 0.1 to 0.3 eV. The shifts of metal–metal bonds in GaSe and InSe had the right sign and were 33% too small, but are too few for a test. No shift at a vacancy or a hydride was checked.", "series": "XPS shifts: pairs of H in oxygen vacancies in amorphous In–Ga–Zn oxide (In:Ga:Zn = 5:1:6)", "cell": {"name": "cell 6, site 130", "atoms_with_no_defect": "In30 Ga6 Zn36 O90", "side_Å": 12.75, "film's_density_g/cm³": 6.14}, "charge": "+2", "hydrogen_is": "one H on metal and a hydroxyl", "metals_about_the_vacant_site_in_the_perfect_film": "InZn2", "atoms_within_4_Å_of_the_defect_or_described_below,_by_their_numbers_in_this_cell,_xyz_in_Å": "the vacant site: 0.43 -0.41 0.33; H 161: 0.00 0.00 0.00; H 162: 2.53 0.05 0.82; O 118: 3.01 -0.33 0.07; Zn 68: 0.39 1.52 0.56; Zn 56: -1.39 -0.99 -0.36; In 15: 1.70 -1.73 -0.95; O 137: 1.36 1.31 2.24; O 107: 4.70 0.20 2.14; O 126: -0.37 -2.13 -1.51; O 78: 1.87 2.29 -0.47; O 150: -1.24 -2.40 1.14; Zn 39: 2.73 1.00 -1.73; Zn 61: 0.81 -2.30 2.28; In 14: 5.11 0.77 0.12; O 146: 1.47 -3.07 0.61; In 27: 3.13 1.31 3.34; O 149: -1.09 2.75 0.11; O 101: -3.07 -0.18 -0.02; Zn 45: -1.64 -1.04 2.52; Zn 65: -2.60 1.59 0.76; In 24: 4.33 -1.96 2.48; O 95: -1.86 0.91 2.42; Zn 49: 2.67 3.27 1.04; O 136: 2.49 -1.98 3.35; O 105: -0.07 -1.12 3.62; O 159: 2.15 -0.63 -2.63; O 153: 4.61 1.28 -1.87; O 119: 3.98 2.97 2.45; In 7: -0.31 -3.98 -0.18; In 25: -0.14 1.04 3.82; O 135: 4.95 -2.99 0.85; O 117: -2.60 1.40 -2.67", "atoms": [{"line": "O 1s of atom 118", "is": "a hydroxyl's O", "neighbours_(and_how_many_O_each_metal_has)": "In at 2.17 Å (5 O), Zn at 2.25 Å (5 O), In at 2.37 Å (5 O); H at 0.973 Å", "from_the_defect_Å": 0.97, "in_the_perfect_film": "In at 2.11 Å (5 O), In at 2.17 Å (5 O), In at 2.20 Å (5 O)", "moved_from_there_Å": 1.12, "initial-state_shift_in_r²SCAN_eV": 0.67, "of_which_the_change_from_the_perfect_film_eV": 1.01, "shift_with_the_hole_eV": {"r²SCAN": 1.31, "LAK": 1.49, "HSE06": 1.34}}, {"line": "Zn 2p of atom 68", "is": "the nearest metal to an H on metal", "neighbours": "O at 1.95, 1.97 and 1.98 Å; H at 1.66 Å; nearest metal Zn at 2.92 Å", "from_the_defect_Å": 1.66, "in_the_perfect_film": "O at 1.90, 1.98, 1.99 and 2.00 Å; nearest metal Zn at 2.75 Å", "moved_from_there_Å": 0.15, "initial-state_shift_in_r²SCAN_eV": 0.37, "of_which_the_change_from_the_perfect_film_eV": 0.6, "shift_with_the_hole_eV": {"r²SCAN": 0.07, "LAK": 0.06, "HSE06": 0.05}}], "other_atoms_within_4_Å": {"columns": "the atom (and its neighbours), its distance from the defect in Å, its initial-state shift in r²SCAN, and the change in that from the perfect film, in eV", "rows": ["Zn 56 (3 O and 1 H, was 4 O) 1.74 0.66 0.57", "In 15 (5 O) 2.23 0.04 0.14", "O 137 (In2Zn, was In2Zn2) 2.23 -0.31 -0.10", "O 107 (In4) 2.54 0.12 0.08", "O 126 (In2Zn2, was InZn3) 2.64 0.01 0.08", "O 78 (InZn3) 2.66 -0.01 -0.13", "O 150 (In2Zn3) 2.72 0.18 0.11", "Zn 39 (5 O, was 4 O) 2.73 -0.61 -0.57", "Zn 61 (5 O) 2.74 0.00 -0.09", "In 14 (5 O) 2.76 0.08 0.21", "O 146 (In2Zn, was In3Zn) 2.87 -0.06 -0.14", "In 27 (5 O) 2.88 0.38 -0.24", "O 149 (In2Zn2) 2.96 0.04 0.00", "O 101 (Zn4) 3.08 0.05 -0.01", "Zn 45 (4 O) 3.08 0.10 -0.17", "Zn 65 (4 O) 3.14 0.00 0.04", "In 24 (5 O) 3.17 -0.17 0.19", "O 95 (In2Zn2) 3.18 0.19 -0.15", "Zn 49 (4 O, was 5 O) 3.22 -0.03 -0.02", "O 136 (In3Zn) 3.25 -0.03 0.02", "O 105 (InZn3) 3.40 -0.32 -0.10", "O 159 (In2Zn2) 3.43 -0.27 -0.31", "O 153 (InZn2) 3.62 -0.58 -0.26", "O 119 (InZn2, was In2Zn2) 3.64 -0.28 -0.01", "In 7 (6 O) 3.68 -0.17 -0.05", "In 25 (6 O) 3.82 -0.53 -0.14", "O 135 (In3, was In4) 3.89 -0.07 0.07", "O 117 (InZn3) 3.98 -0.28 -0.04"]}, "initial-state_shifts_in_r²SCAN_of_the_cell's_88_O_other_than_a_hydroxyl's": {"mean_change_from_the_perfect_film_of_the_16_within_4_Å_eV": -0.06, "greatest_eV": {"here": 0.82, "at_the_same_sites_in_the_perfect_film": 0.93}, "number_over_+0.8_eV": {"here": 1, "at_the_same_sites_in_the_perfect_film": 1}}, "rough_addition_to_the_shifts_beside_the_defect_if_it_were_alone,_with_no_background_or_free_carriers,_as_a_point_charge_in_the_film's_calculated_static_permittivity_eV": 0.39, "mean_seconds_for_one_hole_on_16_vCPUs,_with_the_last_two_starting_from_r²SCAN's_orbitals": {"the start in PBEsol": 260, "r²SCAN": 422, "LAK": 503, "HSE06": 2933}, "run_times": ["r²SCAN ground state, with core levels and field gradients, in VASP, 2 runs (162 to 163 atoms): 634 to 791 s each on 16 vCPUs (AMD EPYC, Intel Xeon).", "single points with a core hole in r²SCAN, then LAK, then HSE06, in VASP, 2 runs (163 atoms): 3,486 to 4,756 s each on 16 vCPUs (AMD EPYC).", "LAK ground state, with core levels and field gradients, in VASP (163 atoms): 849 s on 16 vCPUs (AMD EPYC).", "HSE06 ground state, with core levels and field gradients, in VASP (163 atoms): 2,418 s on 16 vCPUs (AMD EPYC)."]}